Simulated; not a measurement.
{"fragment": "Mo(C2H5)I3", "formula": "MoC2H5I3", "face": "Mo(110)", "about": "Part of a network of reactions for the thermal atomic layer deposition of Mo on itself. The slab was cut from the crystal at rev-vdW-DF2's lattice (a = 3.149 Å), and is 6.7 Å thick, with its lowest 50% of atoms held. In rev-vdW-DF2's tests of this slab with Cl, CO and an adatom, a finer k-mesh than the energies' moved an energy of adsorption by up to 0.03 eV (1.5%), a wider cell (where the site was the same) by 0.02 eV (0.8%), and more held layers by 0.02 eV (0.9%), where the percentages are of those energies' mean size. ", "method": "Plane-wave PAW DFT. rev-vdW-DF2 made the structures and vibrations, from starts that learned potentials proposed, and r²SCAN+rVV10, optB88-vdW and RPBE are single points on those structures. optB88-vdW is close kin to rev-vdW-DF2, so their agreement shows little, and RPBE has no dispersion, so it binds large fragments too weakly. A star marks what is adsorbed. Each fragment is alone in its cell on a clean face, where a film that grows is crowded and rough. Energies are electronic, with no zero-point energy unless they say so. The slab is Mo64, with its lowest 32 atoms held, in a cell of 1.12 nm² by 25 Å, with a dipole correction. Its k-mesh is 2×2 shifted for structures and 3×3 for energies, which are extrapolated from a Gaussian smearing of 0.2 eV. Each energy had a search for lower electronic states. rev-vdW-DF2's also tested for a magnet, and the other methods have spin only where it found one. Free molecules and solids were relaxed in rev-vdW-DF2 too, in cells and meshes of their own, and each method has one cutoff for them and the slab. Atoms count as bonded within 1.22 times the sum of their covalent radii plus 0.1 Å, and hollows of different stacking aren't told apart. Wavenumbers are with the slab held still, so by the reduced mass the stretch of a bond to one of its atoms is too low, by up to about half where that atom is much the lighter.", "search": "The learned potential PET-MAD relaxed 112 starts, which were made by docking it at random sites. It then tried 96 changes to the lowest. Another learned potential relaxed 144 more starts. DFT relaxed 5 of the proposed structures.", "known_errors": ["Against 9 binding energies of H, O and small molecules on Ru, Rh and Ir, derived from measurements, the mean absolute error was 0.33 eV (29% of the mean size) in rev-vdW-DF2, 0.49 (43%) in r²SCAN+rVV10, 0.33 (29%) in optB88-vdW and 0.29 (25%) in RPBE. In rev-vdW-DF2, all of them were too strong. RPBE's error is mostly that of NH₃ and two alkanes, which it binds too weakly or not at all. In rev-vdW-DF2, 7 differences between them of over 0.2 eV (0.61 on average) were 25% off, and 100% had the right sign. So rev-vdW-DF2 missed our pass mark (0.2 eV and 25%, with differences under 50% off and 85% right in sign). Trends between faces are barely tested. No measured case had a halogen, a precursor or a large ligand, or was on Mo or a compound.", "In all 26 whole reactions that were checked against tabulated enthalpies (of metal halides, carbonyls and RuO₄), all four methods put the way from the gaseous precursor to the film too far uphill, by a mean 1.6 to 1.9 eV a molecule (47% to 57% of the mean size). Their spread doesn't show this error, and how it's shared among the steps is unknown.", "A random 75 early fragments were searched again, about three times as hard and from another seed. In rev-vdW-DF2 that found a state over 0.1 eV lower (3% of a mean formation energy) in 6 of them, by at most 0.8 eV. The larger ones among them had had about 50 to 65 starts on PET-MAD, where later ones have 112."], "first_starts_that_became_something_else_on_PET-MAD": {"Mo(C2H5)I2* + I*": 36, "Mo(C2H5)I* + 2 I*": 28, "Mo(C2H5)* + 3 I*": 11}, "formation_energy_eV": {"reaction": "Mo(solid) + 2 CH4(g) + 3 HI(g) → Mo(C2H5)I3* + 3 H2(g)", "rev-vdW-DF2": -5.45, "r²SCAN+rVV10": -6.0, "optB88-vdW": -5.51, "RPBE": -2.98, "range": "3.02 eV, 61% of their mean size (0.55 eV without RPBE)", "signs": "agree"}, "in_rev-vdW-DF2": {"bonded": "Mo to 4 Mo; I to 3 Mo (×3)", "bonds_to_the_slab_Å": {"Mo1–Mo(s)": [2.58, 2.63, 2.65, 3.45], "I9–Mo(s)": [2.82, 2.89, 3.12], "I10–Mo(s)": [2.81, 2.94, 3.16], "I11–Mo(s)": [2.9, 2.95, 2.96]}, "own_bonds_Å": {"Mo1–C2": 2.21, "Mo1–C5": 2.55, "C2–C5": 1.52, "Mo1–H7": 2.1, "C5–H7": 1.15, "Mo1–I9": 2.96, "Mo1–I10": 3.0, "Mo1–I11": 2.87}, "bader_charge_e": -1.06, "bader_charges_e": {"Mo1": 0.48, "C2": -0.3, "C5": -0.03, "I9": -0.39, "I10": -0.41, "I11": -0.4}, "work_function_eV": {"clean": 4.84, "with_it": 3.85}, "d_band_centre_of_the_bonded_atoms_when_clean_eV": -0.21, "largest_move_of_a_slab_atom_Å": 0.11, "wavenumbers_cm-1": "47 52 55 59 67 80 88 103 105 110 124 133 152 179 191 288 294 456 680 877 886 985 1072 1136 1350 1387 1413 1486 2473 2949 2962 3004 3029", "poses_and_their_eV_above_it_on_the_structures_mesh": [["Mo to 4 Mo; I to 3 Mo (×3)", 0.0], ["Mo to 3 Mo; C to 1 Mo; H to 1 Mo; I to 3 Mo (×2); I to 2 Mo", 0.03], ["Mo to 4 Mo; C to 2 Mo; H to 1 Mo; I to 3 Mo (×3)", 0.13]], "structure_Å": "Mo1 0.00 0.00 2.06; C2 1.94 0.62 2.92; H3 2.77 -0.08 2.83; H4 2.30 1.65 2.74; C5 1.21 0.49 4.25; H6 1.10 1.44 4.79; H7 0.12 0.12 4.16; H8 1.66 -0.27 4.91; I9 -0.81 2.83 2.42; I10 -2.96 -0.31 2.46; I11 0.87 -2.70 2.46; Mo(s) -0.50 -1.66 0.06; Mo(s) -1.37 0.92 0.01; Mo(s) 2.26 -1.66 0.06; Mo(s) 1.40 0.94 0.10; Mo(s) -2.32 3.54 0.06; Mo(s) 0.51 3.49 0.02; Mo(s) -3.18 -1.71 0.03; Mo(s) -4.13 0.93 0.06; Mo(s) 0.47 -4.24 0.03"}, "doubts": ["Some of these results are doubtful; see the notes after them."], "notes_on_the_results": {"doubts": ["In DFT 1 of its 5 starts didn't stay whole, and the lowest of those became Mo(C2H5)I* + 2 I*, so this minimum may be a high and short-lived one, whose energy is no guide to how strongly the face binds it."]}, "run_times": ["a search for a fragment's poses with the learned potential PET-MAD (75 atoms): 570 s on 16 vCPUs (Intel Xeon).", "relaxations with a learned potential, and not DFT (75 atoms): 21 s on one shared H100.", "rev-vdW-DF2 relaxation of a slab, 6 runs (64 to 75 atoms): 29 to 652 s each on 16 vCPUs (AMD EPYC, Intel Xeon).", "rev-vdW-DF2 single point on a slab, with a search for lower electronic states, 4 runs (64 to 75 atoms): 20 to 334 s each on 16 vCPUs (AMD EPYC).", "r²SCAN+rVV10 single point on a slab, with a search for lower electronic states, 2 runs (64 to 75 atoms): 166 to 368 s each on 16 vCPUs (AMD EPYC, Intel Xeon).", "optB88-vdW single point on a slab, with a search for lower electronic states, 2 runs (64 to 75 atoms): 41 to 93 s each on 16 vCPUs (AMD EPYC, Intel Xeon).", "RPBE single point on a slab, with a search for lower electronic states, 2 runs (64 to 75 atoms): 45 to 83 s each on 16 vCPUs (AMD EPYC, Intel Xeon).", "rev-vdW-DF2 force constants of an adsorbate by finite differences in the DFT code, 2 runs (75 atoms): 1,026 to 1,344 s each on 16 vCPUs (Intel Xeon)."]}